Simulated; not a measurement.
{"formula": "MgCrP2O7", "space_group": "P2_1/c", "property": "relaxed structure and formation energy", "method": {"name": "r²SCAN+U (U = 1 eV on Cr)", "program": "dft", "known_error": "On oxides and halides with a U in our tests, it missed measured formation enthalpies by 0.03 eV per atom and volumes by 1% on average. Its competing phases and elements may have used any of our builds. Put on one zero, their energies agreed within 0.13 meV per atom in nine of ten, but about one magnetic run in fifty ended in another state."}, "notes": ["A learned potential took the relaxation's first steps, and DFT finished it. No distortion of lower symmetry was looked for, except any that an order of spins or orbitals brings, so the crystal may be unstable against one.", "The hull is built from a list of measured and predicted phases of these elements, in the same method. Most of those were relaxed by a learned potential and then loosely by DFT, which in a few left the potential's cell as it was.", "The energies of the metals with a U, and of O₂, F₂ and Cl₂, each have a shift that is fitted to measured formation enthalpies.", "A label such as P1 counts that element's sites, in the structure's order.", "The formation energy is relative to hcp Mg, Cr's fitted energy, black P (measured enthalpies usually start from red P or else from white P, which lies higher) and O₂'s fitted energy.", "In our tests on oxides, the gap in r²SCAN with a U missed measured ones by 0.5 eV on average, and was about as often too wide as too narrow.", "r²SCAN+U can choose the wrong magnetic order, or give one to a crystal that really has none."], "caution": "Some of these results are doubtful; see the notes after them.", "values": {"formation_energy_eV_per_atom": -2.582, "energy_above_hull_meV_per_atom": 39, "band_gap_eV": 2.18, "gap_is_direct": false, "least_direct_gap_eV": 2.19, "density_g_per_cm3": 3.28, "volume_Å3_per_atom": 11.53, "magnetic_order": "antiferromagnetic", "kind_of_order_is_decided_in_this_method": true, "net_moment_μB_per_formula_unit": 0.0, "dimensions_of_bonding": 3, "is_polar": false, "nearest_neighbours_Å": {"P–O": 1.49, "Mg–O": 1.94, "Cr–O": 2.0}, "neighbours": {"Mg": "5 O at 1.94 to 2.08 Å", "Cr": "6 O (4 at 2.00 to 2.10 and 2 at 2.42 to 2.53 Å)", "P1 and P2": "4 O at 1.49 to 1.61 Å", "O1": "1 P at 1.51 Å, 1 Mg at 2.01 Å and 1 Cr at 2.42 Å", "O2, O3 and O6": "1 P at 1.53 to 1.54 Å, 1 Mg at 2.05 to 2.08 Å and 1 Cr at 2.08 to 2.10 Å", "O4": "2 P at 1.58 and 1.61 Å (145° apart)", "O5": "1 P at 1.49 Å and 1 Mg at 1.94 Å", "O7": "1 P at 1.52 Å and 2 Cr at 2.00 and 2.53 Å"}, "shortest_distances_of_other_pairs_Å": {"Mg–Cr": 3.16, "Cr–Cr": 3.46}, "lowest_mixture_of_other_formulas": [{"formula": "Mg3Cr4(PO4)6", "space_group": "P-1", "share_of_atoms": 0.673, "formation_energy_eV_per_atom": -2.644, "structure_is_from": "OQMD"}, {"formula": "Mg2P2O7", "space_group": "P2_1/c", "share_of_atoms": 0.2, "formation_energy_eV_per_atom": -2.866, "structure_is_from": "the Materials Project"}, {"formula": "CrPO4", "space_group": "Imma", "share_of_atoms": 0.109, "formation_energy_eV_per_atom": -2.47, "structure_is_from": "the Materials Project"}, {"formula": "P", "share_of_atoms": 0.018}], "energy_above_that_mixture_meV_per_atom": 39}, "structure": {"cell": {"a": 7.008, "b": 8.312, "c": 9.265, "beta": 109.88}, "sites": [["Mg", "4e", 0.1875, 0.0676, 0.3143], ["Cr", "4e", 0.2595, 0.0623, 0.8886], ["P", "4e", 0.0403, 0.7273, 0.9722], ["P", "4e", 0.4302, 0.7428, 0.2492], ["O", "4e", -0.0025, 0.5878, 0.8621], ["O", "4e", 0.0445, 0.6116, 0.3919], ["O", "4e", 0.1105, 0.2413, 0.4409], ["O", "4e", 0.2576, 0.6881, 0.0917], ["O", "4e", 0.3727, 0.5978, 0.7965], ["O", "4e", 0.3787, 0.2487, 0.2961], ["O", "4e", 0.4476, 0.6096, 0.3654]], "relaxed_in": "r²SCAN+U (U = 1 eV on Cr)", "before_relaxation": {"source": "a calculated one from the Materials Project", "space_group": "P2_1/c", "cell": {"a": 7.071, "b": 8.44, "c": 9.391, "beta": 110.17}, "sites": [["Mg", "4e", 0.1913, 0.0628, 0.3151], ["Cr", "4e", 0.2615, 0.0679, 0.8901], ["P", "4e", 0.0373, 0.7282, 0.9719], ["P", "4e", 0.4301, 0.7374, 0.2516], ["O", "4e", 0.0008, 0.5909, 0.8612], ["O", "4e", 0.0441, 0.611, 0.3943], ["O", "4e", 0.1182, 0.2369, 0.446], ["O", "4e", 0.25, 0.688, 0.0971], ["O", "4e", 0.3784, 0.6058, 0.8054], ["O", "4e", 0.3835, 0.242, 0.2986], ["O", "4e", 0.4512, 0.6015, 0.364]]}}, "notes_on_the_results": {"notes": ["The lowest orders that were compared lie within 1 meV per magnetic atom of each other, so in this method the crystal would order only below about 10 K, if at all, unless other pairs of spins couple more strongly.", "Through its 5 O, Mg shares edges with 2 Cr, and corners with 5 P. Through its 6 O, Cr shares edges with 2 Mg and 1 Cr, and corners with 6 P. Through its 4 O, P1 shares corners with 3 Mg, 3 Cr and 1 P (P–O–P 145°). Through its 4 O, P2 shares corners with 2 Mg, 3 Cr and 1 P (P–O–P 145°).", "Another structure of this formula, one from the Materials Project in space group P-1, lies 28 meV per atom below the crystal. That structure has a formation energy of −2.611 eV per atom and 11.0 Å³ per atom, and is listed with 22 atoms in its primitive cell. On its own mesh of k-points, that structure's gap is 2.5 eV in r²SCAN+U (a full calculation may find another magnetic order, and a gap that differs by about 1 eV).", "Occupations of the d shells' natural orbitals, out of 1 for each spin, with U = 1 eV on Cr: Cr, majority 0.99 × 3, 0.97, 0.20 and minority 0.14, 0.07, 0.04 × 2, 0.03.", "The electrons with a U may settle in several states, and this is the lowest that a search found in this cell.", "The band gap is indirect, from a point near k = (0.16, 0, 0.27) to the zone-boundary point k = (0.5, 0, −0.5). The least direct gap lies at the zone-boundary point k = (0.5, 0, 0). Here k is in the reciprocal axes of the conventional cell."]}, "run_times": {"relaxation_and_ground_state": ["The learned potential PET-OMat, first guess at the structure, which DFT may not use (44 atoms): 18 s on 4 vCPUs (AMD EPYC).", "r²SCAN+U single point, 22 runs (spin-polarised): from 10 s (44 atoms, 24 k-points, light settings) to 2.4 min (44 atoms, 72 k-points) on 16 vCPUs, summing to 12 min.", "r²SCAN+U search for the lowest filling of the orbitals, 2 runs (44 atoms, 6 k-points, spin-polarised, light settings): 27 s to 2.2 min each on 4 vCPUs.", "r²SCAN+U relaxation (44 atoms, 24 k-points, spin-polarised, 7 steps): 31 s on 16 vCPUs (AMD EPYC).", "r²SCAN+U single point with band energies, 2 runs (44 atoms, 72 k-points, spin-polarised): 79 s (bands at 74 k-points) and 89 s (bands at 45 k-points) on 16 vCPUs (AMD EPYC).", "Together these used 4.2 vCPU-hours."]}}